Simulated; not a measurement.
{"formula": "Ti5WGa4", "space_group": "P4/mmm", "property": "Bader charges", "method": {"name": "r²SCAN, with Bader's analysis of the density", "program": "our DFT code", "known_error": "In our tests on over 100 crystals, our DFT code's and VASP's mean charges of an element differed by 0.01 e in the median, and by about 0.3 e at most, in perchlorates, where our DFT code's match a calculation with all the electrons."}, "notes": ["Sites are numbered by element in the order of the structure's list, and are given only where an element's atoms differ by 0.05 e or more.", "A Bader charge is not an oxidation state: in a salt it's usually smaller, and in an alloy it also counts how the atoms share the space.", "Our own script averages the atoms' charges, and gives any maximum of the density on a bond between two like atoms of a non-metal or metalloid to those atoms.", "Electrons between the atoms, as in an electride, count as an atom's unless the density has a maximum there.", "The values leave out spin–orbit coupling.", "The remaining notes are on the crystal's structure and ground state.", "r²SCAN can give a metal moments that are too large, or that the real one lacks, and can choose the wrong order."], "structure": {"cell": {"a": 3.303, "c": 14.402}, "sites": [["Ti", "1a", 0, 0, 0], ["Ti", "2g", 0, 0, 0.1954], ["Ti", "2g", 0, 0, 0.3984], ["W", "1d", 0.5, 0.5, 0.5], ["Ga", "2h", 0.5, 0.5, 0.0976], ["Ga", "2h", 0.5, 0.5, 0.2998]], "relaxed_in": "r²SCAN", "starting_structure": "a calculated one from the Alexandria database"}, "values": {"mean_charges_e": {"Ti": 1.07, "W": -1.27, "Ga": -1.02}, "charges_of_unlike_sites_e": {"Ti1": 1.01, "Ti2": 0.99, "Ti3": 1.18}, "mean_basin_volumes_Å3": {"Ti": 11.4, "W": 22.7, "Ga": 19.4}}, "ground_state": {"method": "r²SCAN", "program": "our DFT code", "energy_above_hull_meV_per_atom": 74, "magnetic_order": "ferrimagnetic"}, "run_times": {"this_property": ["Our DFT code, r²SCAN single point with Bader charges (10 atoms, 576 k-points, spin-polarised): 26 s on 16 vCPUs (Intel Xeon)."]}}